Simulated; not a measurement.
{"formula": "Rb4ScPu3Se8", "space_group": "R-3m", "property": "band gap", "method": {"name": "HSE06, without phonons or spin–orbit coupling", "program": "dft", "known_error": "We have no test on such magnets, and in our tests on four magnetic dioxides of actinides HSE06 missed the measured gap by 0.3 eV on average."}, "notes": ["Whether the gap is direct is left open, since the calculated cell is nearly 4 copies of a smaller one, whose bands it folds together.", "HSE06 with spin–orbit coupling isn't set up here for magnets.", "Spin–orbit coupling, which is left out, splits a partly filled f shell, and may change this gap markedly.", "The remaining notes are on the crystal's structure and ground state.", "A partly filled 5f shell has several states in r²SCAN, and a calculation can end in one that is up to 0.1 eV per atom above the lowest, with another gap and another ranking of the magnetic orders.", "r²SCAN puts the filled 5f levels of plutonium too high and the empty ones too low, so the real gap may be much wider than r²SCAN's.", "r²SCAN+rVV10 can choose the wrong magnetic order, or give one to a crystal that really has none."], "caution": "The crystal's structure or ground state is in some doubt; see the notes after the results.", "values": {"band_gap_eV": 2.13, "gap_type": null, "least_direct_gap_eV": null, "band_gap_with_spin_orbit_eV": null}, "structure": {"cell": {"a": 8.479, "c": 23.584}, "sites": [["Rb", "3a", 0, 0, 0], ["Rb", "9e", 0.5, 0, 0], ["Sc", "3b", 0, 0, 0.5], ["Pu", "9d", 0.5, 0, 0.5], ["Se", "6c", 0, 0, 0.2342], ["Se", "18h", 0.1589, 0.8411, 0.5647]], "relaxed_in": "r²SCAN+rVV10", "starting_structure": "a calculated one from the Alexandria database"}, "ground_state": {"method": "r²SCAN+rVV10", "program": "dft", "energy_above_hull_meV_per_atom": 5, "band_gap_eV": 0.75, "band_gap_with_spin_orbit_eV": 0.64, "magnetic_order": "ferromagnetic", "kind_of_order_is_decided_in_this_method": false}, "notes_on_the_results": {"notes": ["The remaining notes are on the crystal's structure and ground state.", "The ground state's moments on plutonium are the spins alone, without the orbital moments that spin–orbit coupling brings. The real moments on plutonium, and their order, may be quite different, or they may vanish.", "The magnetic order is undecided, since the lowest states are too close to rank with confidence."]}, "run_times": {"this_property": ["HSE06 single point with band energies, 2 runs (16 atoms, 16 k-points, bands at 4 k-points, spin-polarised): 6.4 to 8.4 min each on 16 vCPUs (Intel Xeon).", "PBEsol+U single point, 2 runs (16 atoms, 9 k-points, spin-polarised): 25 to 60 s each on 4 vCPUs (Intel Xeon).", "PBEsol+U search for the lowest filling of the orbitals (16 atoms, 9 k-points, spin-polarised, light settings): 4.0 min on 4 vCPUs (Intel Xeon).", "Together these used 4.3 vCPU-hours."]}}